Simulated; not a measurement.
{"formula": "C12H8Hg2I4N6", "space_group": "P-1", "property": "orbital make-up of the electronic states", "method": {"name": "r²SCAN+rVV10, with Löwdin's projections of the states", "program": "our DFT code", "known_error": "In our tests on 61 crystals, our DFT code and VASP agreed within 0.05 eV on a centre and 1 point on a share nine times in ten, but another choice of orbitals often changes a share by 10 to 60% of itself, and typically moves a centre by 0.1 eV, or by 0.3 for an early metal's d and 0.7 for a metal's p."}, "notes": ["Our DFT code projects the states on free atoms' orbitals, made orthogonal by Löwdin's method, and our own script averages over energy, so counts and shares are approximate.", "A shell's centre is the mean energy of the middle 80% of its filled states, over all its element's atoms, and its marks are the means around their 10% and 90% points. Its count includes its share of the bonds, so a formally empty shell has one too.", "Energies are from the valence-band top, and states are counted down to −12 eV, or −17 for Hg 5d. A shell may have gaps between its marks, so its centre is a mean and needn't be a level. Weight in a distant band can pull a mark far out, and the centre too.", "The shares of the highest filled and the lowest empty state are means over any states that are degenerate with them. Those within 0.3 eV can differ, since a flatter band nearby can outweigh that state.", "The rest of the states lies in shells that aren't named, such as most elements' outer s, or in no orbital, as between the atoms. Most metals' empty p shells aren't projected on, so their neighbours' counts and shares take in part of that weight.", "These states are calculated without spin–orbit coupling, which would split Hg 5d and I 5p.", "The remaining notes are on the crystal's structure and ground state.", "Without spin–orbit coupling, a narrow gap in r²SCAN+rVV10 of a compound of Sb, Te, Hg or Tl can be too wide as well as too narrow.", "With spin–orbit coupling a gap in r²SCAN+rVV10 is usually too narrow, so it needn't be nearer the real one than the gap without."], "caution": "Some of these results are doubtful; see the notes after them.", "structure": {"cell": {"a": 7.11, "b": 7.937, "c": 9.643, "alpha": 84.15, "beta": 77.32, "gamma": 67.41}, "sites": [["Hg", "2i", 0.2485, 0.0742, 0.1573], ["C", "2i", 0.0753, 0.6727, 0.2884], ["C", "2i", 0.1194, 0.5097, 0.2236], ["C", "2i", 0.1475, 0.6668, 0.412], ["C", "2i", 0.2608, 0.4987, 0.467], ["C", "2i", 0.2941, 0.3422, 0.3963], ["C", "2i", 0.4039, 0.1599, 0.4523], ["N", "2i", 0.2248, 0.348, 0.2766], ["N", "2i", 0.3614, 0.0205, 0.4183], ["N", "2i", 0.4595, 0.857, 0.466], ["H", "2i", -0.0133, 0.8006, 0.2411], ["H", "2i", 0.0677, 0.5091, 0.1259], ["H", "2i", 0.1167, 0.7907, 0.466], ["H", "2i", 0.3183, 0.4877, 0.564], ["I", "2i", 0.1678, 0.8016, 0.8265], ["I", "2i", 0.4248, 0.253, 0.8876]], "relaxed_in": "r²SCAN+rVV10", "starting_structure": "a measured one from the Crystallography Open Database"}, "values": {"filled_shells": {"Hg 5d": {"electrons_per_atom": 10.0, "centre_eV": -5.96, "lower_mark_eV": -6.3, "upper_mark_eV": -4.7}, "C 2p": {"electrons_per_atom": 2.7, "centre_eV": -5.72, "lower_mark_eV": -10.5, "upper_mark_eV": -2.0}, "N 2p": {"electrons_per_atom": 3.3, "centre_eV": -5.04, "lower_mark_eV": -10.2, "upper_mark_eV": -1.4}, "H 1s": {"electrons_per_atom": 0.7, "centre_eV": -6.41, "lower_mark_eV": -10.6, "upper_mark_eV": -3.8}, "I 5p": {"electrons_per_atom": 5.5, "centre_eV": -1.13, "lower_mark_eV": -3.4, "upper_mark_eV": -0.4}}, "shares_within_0.3_eV_of_the_valence_band_top_percent": {"I 5p": 82, "N 2p": 9, "Hg 5d": 3, "C 2p": 2, "the rest": 4}, "shares_within_0.3_eV_of_the_conduction_band_bottom_percent": {"N 2p": 91, "I 5p": 3, "C 2p": 1, "the rest": 4}, "shares_of_the_highest_filled_state_percent": {"I 5p": 89, "N 2p": 4, "Hg 5d": 4, "C 2p": 1, "the rest": 2}, "shares_of_the_lowest_empty_state_percent": {"N 2p": 89, "I 5p": 4, "C 2p": 3, "Hg 5d": 1, "the rest": 4}}, "ground_state": {"method": "r²SCAN+rVV10", "program": "our DFT code", "energy_above_hull_meV_per_atom": 293, "magnetic_order": "none"}, "notes_on_the_results": {"notes": ["What a shell has below the lowest energy that is counted, as in the 2s bands of N, O and F, is left out, so its count can be short. That limit may run through a band here, so the marks and centres of C 2p, N 2p and H 1s may depend on it.", "The remaining notes are on the crystal's structure and ground state.", "Its volume ends 5% smaller than in the measured structure from which it began. The calculation leaves out thermal and zero-point expansion."]}, "run_times": {"this_property": ["Our DFT code, r²SCAN+rVV10 single point with density of states (32 atoms, 48 k-points, 432-point k-mesh for the density of states): 1.9 min on 16 vCPUs (AMD EPYC)."]}}